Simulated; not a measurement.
{"formula": "CuInSnSe4", "space_group": "I-4", "property": "dielectric response", "method": {"name": "r²SCAN perturbation theory for the field, and r²SCAN+rVV10 finite displacements for the vibrations, at 0 K", "program": "dft", "known_error": "In our tests against measurements, in r²SCAN, electronic permittivities over 5, in transition metals' compounds, were typically 16% too high (12 crystals), and static ones under 20 in those compounds were 13% off (10, mostly measured at room temperature)."}, "notes": ["In our tests on crystals that have gaps under 1.5 eV and no Pb or Bi, the electronic permittivity was up to 40% off.", "Our six compounds of Cu had electronic permittivities 15 to 38% too high.", "The indices and the reflectance, at normal incidence, hold well below the gap and above the vibrations, and the polarisability is by Clausius and Mossotti's relation. A single permittivity is a mean over directions, and the single index and the reflectance follow from the mean electronic permittivity. The principal indices are listed lowest first, and the birefringence is their spread.", "Tensors have x along a and y in the plane of a and b, and a Born tensor is that of the atom at its site's listed position, with a row for each direction of the field.", "The listed frequencies are harmonic, at Γ and transverse, with each degenerate set given once. Stability away from Γ wasn't calculated.", "The static permittivity is for a cell that keeps its shape, so it leaves out any part from a piezoelectric strain.", "The values leave out spin–orbit coupling.", "The remaining notes are on the crystal's structure and ground state.", "r²SCAN+rVV10 puts Cu's and Ag's filled d levels too high, so such a compound's gap is typically 0.6 to 1.1 eV too narrow, and can close."], "caution": "Some of these results are doubtful; see the notes after them.", "structure": {"cell": {"a": 5.715, "c": 11.284}, "sites": [["Cu", "2a", 0, 0, 0], ["In", "2b", 0, 0, 0.5], ["Sn", "2c", 0, 0.5, 0.25], ["Se", "8g", 0.2154, 0.2548, 0.8693]], "relaxed_in": "r²SCAN+rVV10", "starting_structure": "a calculated one from the Materials Project"}, "values": {"static_permittivity": 11.9, "electronic_permittivity": 9.21, "ionic_permittivity": 2.72, "refractive_index": 3.03, "principal_refractive_indices": [3.022, 3.022, 3.059], "birefringence": 0.037, "reflectance_below_the_gap": 0.254, "electronic_polarisability_Å3_per_formula_unit": 32.2, "static_permittivity_tensor": [[11.5, 0, 0], [0, 11.5, 0], [0, 0, 12.8]], "electronic_permittivity_tensor": [[9.13, 0, 0], [0, 9.13, 0], [0, 0, 9.36]], "born_charges_e": [{"site": "Cu", "mean": 0.82, "tensor": [[0.87, -0.36, 0], [0.36, 0.87, 0], [0, 0, 0.72]]}, {"site": "In", "mean": 2.88, "tensor": [[2.86, -0.84, 0], [0.84, 2.86, 0], [0, 0, 2.91]]}, {"site": "Sn", "mean": 3.01, "tensor": [[2.75, 0.31, 0], [-0.31, 2.75, 0], [0, 0, 3.53]]}, {"site": "Se", "mean": -1.68, "tensor": [[-1.25, 0.12, -0.07], [-0.32, -1.99, -0.75], [0.15, -0.82, -1.79]]}], "infrared_active_frequencies_cm-1": [63, 75, 77, 109, 162, 173, 203, 211, 219, 229], "permittivity_that_each_adds": [0.19, 0.26, 0.04, 0.12, 0.23, 0.25, 0.81, 0.53, 0.01, 0.29], "other_optical_frequencies_cm-1": [132, 175, 191], "highest_polar_longitudinal_frequency_cm-1": 238}, "ground_state": {"method": "r²SCAN+rVV10", "program": "dft", "energy_above_hull_meV_per_atom": 14, "magnetic_order": "none"}, "notes_on_the_results": {"notes": ["The least direct gap is only 0.61 eV in r²SCAN+rVV10, whose gaps are usually too narrow, so the electronic permittivity and the figures that grow with it may be too large. In our tests r²SCAN's ε∞ was 7% above measurement in GaAs, but 29% in Cu₂O, whose band edge has d states.", "Of the 2.72 that the ions add to the mean permittivity, 0.81 comes from the vibration at 203 cm⁻¹ (kinetic energy 59% Se and 40% In), 0.53 from that at 211 cm⁻¹ (67% Se and 29% Sn) and 0.29 from that at 229 cm⁻¹ (54% Se and 45% Sn). The lowest vibration that adds 0.1 or more is at 63 cm⁻¹ (53% Se, 26% Cu and 11% In), and adds 0.19. The polar vibrations' mean frequency, weighted by what each adds and taken over inverse squares, is 129 cm⁻¹.", "The lowest optical vibration's kinetic energy is 53% Se, 26% Cu and 11% In, and the highest one's 54% Se and 45% Sn."]}, "run_times": {"this_property": ["r²SCAN+rVV10 finite-difference Γ-point phonons with their ground state (7 atoms, 200 k-points): 7.9 min on 4 vCPUs (Intel Xeon Platinum 8488C).", "r²SCAN DFPT permittivity and Born charges with their ground state (7 atoms, 200 k-points, further k-points of its own for the field's response): 84 s on 4 vCPUs (AMD EPYC 9R45).", "Together these used 37 vCPU-minutes."]}}